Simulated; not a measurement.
{"formula": "ZnWF6", "space_group": "R-3", "property": "electronic permittivity and Born charges", "method": {"name": "HSE06 perturbation theory, with the ions held, on the structure from r²SCAN+U (U = 3 eV on W), in its magnetic order", "program": "dft", "known_error": "In our tests of HSE06 on 15 magnetic insulators, beside four in which it gave no value or didn't finish, the electronic permittivity was typically 6% from the measured one, and no crystal's mean error was much over 10%, except in two compounds of Eu, whose values were 20 and 51% too high, but no tested crystal had a moment on a 4d or 5d metal."}, "notes": ["The indices and the reflectance, at normal incidence, hold well below the gap and above the vibrations, and the polarisability is by Clausius and Mossotti's relation. A single permittivity is a mean over directions, and the single index and the reflectance follow from the mean electronic permittivity. The principal indices are listed lowest first, and the birefringence is their spread.", "Tensors have x along a and y in the plane of a and b, and a Born tensor is that of the atom at its site's listed position, with a row for each direction of the field.", "The structure's stability wasn't tested in HSE06.", "The values leave out spin–orbit coupling.", "The remaining notes are on the crystal's structure and ground state.", "The gap in r²SCAN+U may be too narrow, but a U on Mo or W can also open a gap in a crystal that is really a metal.", "The magnetic orders were compared without spin–orbit coupling, which is strong on W, and can change which is lowest.", "r²SCAN+U can choose the wrong magnetic order, or give one to a crystal that really has none."], "caution": "The crystal's structure or ground state is in some doubt; see the notes after the results.", "values": {"electronic_permittivity": 2.38, "refractive_index": 1.54, "principal_refractive_indices": [1.536, 1.536, 1.554], "birefringence": 0.018, "reflectance_below_the_gap": 0.045, "electronic_polarisability_Å3_per_formula_unit": 7.93, "electronic_permittivity_tensor": [[2.36, 0, 0], [0, 2.36, 0], [0, 0, 2.41]], "born_charges_e": [{"site": "Zn", "mean": 2.57, "tensor": [[2.49, -0.35, 0], [0.35, 2.49, 0], [0, 0, 2.74]]}, {"site": "W", "mean": 4.32, "tensor": [[4.22, 0.32, 0], [-0.32, 4.22, 0], [0, 0, 4.52]]}, {"site": "F", "mean": -1.15, "tensor": [[-1.15, -0.5, 0.6], [-0.51, -1.09, 0.52], [0.57, 0.51, -1.21]]}]}, "structure": {"cell": {"a": 5.075, "c": 14.202}, "sites": [["Zn", "3a", 0, 0, 0], ["W", "3b", 0, 0, 0.5], ["F", "18f", 0.0069, 0.3712, 0.2503]], "relaxed_in": "r²SCAN+U (U = 3 eV on W)", "starting_structure": "a calculated one from the Materials Project"}, "ground_state": {"method": "r²SCAN+U", "program": "dft", "energy_above_hull_meV_per_atom": 0, "magnetic_order": "ferromagnetic", "kind_of_order_is_decided_in_this_method": false}, "notes_on_the_results": {"notes": ["The remaining notes are on the crystal's structure and ground state.", "The magnetic order is undecided, since the lowest states are too close to rank with confidence.", "The gap depends on the order: in r²SCAN+U and on the same k-points, another state, with opposed spins and no net moment, has a gap that is 0.05 eV wider."]}, "run_times": {"this_property": ["HSE06 single point (8 atoms, 50 k-points, spin-polarised): 30 s on 16 vCPUs (Intel Xeon).", "HSE06 DFPT permittivity and Born charges with their ground state (8 atoms, 50 k-points, further k-points of its own for the field's response, spin-polarised): 1.7 min on 16 vCPUs (Intel Xeon).", "Together these used 35 vCPU-minutes."]}}